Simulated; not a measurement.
{"material": "amorphous La₀.₇Ga₀.₃O₁.₅ on GaAs", "family": "amorphous insulators on silicon, germanium and other cubic channels", "design": {"channel": "GaAs", "host": "La", "guest": "Ga", "share": 0.3, "nitrogen": 0}, "what": "one cell of amorphous La₀.₇Ga₀.₃O₁.₅", "formula": "Ga12La28O60", "method": "Quenched from the melt with the learned potential PET-MAD, which also gave the vibrations, and relaxed with its cell in r²SCAN (our DFT code). The gap with vibrations is from one snapshot, so its difference from the gap at rest is noisy. A gap is at Γ. It passes over one filled level for every 20 anions, and up to as many empty ones that are spread over fewer than ten atoms. The optical permittivity is from r²SCAN in VASP.", "check_against_measurements": {"summary": "This method failed its check, against internal photoemission from one group on 12 channels and photoemission from seven groups on silicon. Between channels, a change in the insulator's conduction edge over the channel's valence edge was 0.68 eV off (root mean square), where 0.5 was allowed and predicting no change gives 0.70. A change of insulator was 0.69 eV off for electrons, against 0.64, and 0.87 for holes, against 0.92. Without silica, both were about twice as far off as predicting no change. Against internal photoemission, the conduction edges of insulators other than silica lay 0.5 eV too low on silicon, on average, and 0.5 eV too high on germanium. Barriers for holes were 0.7 eV too high on average, and Al₂O₃'s and HfO₂'s on silicon 0.9 to 2.3 eV too high. Nine of the alloy channels weren't compared, SiGe among them. The channel's gap, which the barrier for electrons subtracts, is unchecked, as are the density, the permittivity and the bonds.", "properties": {}}, "caveats": ["By our own rule, a cell is partly crystallised if its cations' strongest Bragg peak is over half a perfect crystal's. Glassy ones have 0.15 to 0.4 of it, and some lie between.", "The hybrid's gaps of these glasses can miss those of real films by about 2 eV either way. Silica's is 9.9 eV against a measured 8.9 (Afanas'ev and Stesmans, 2000)."], "quench_ps": 14.7, "partly_crystallised": false, "density_g_cm3": 5.802, "optical_permittivity_zz": 3.923, "gap_ev": {"r2scan": 3.775, "hse06": 4.772, "dielectric_dependent_pbe0": 5.548, "dielectric_dependent_pbe0_with_vibrations": 5.332}, "cations": {"Ga": {"anions_around": 4.167, "median_bond_angstrom": 1.867}, "La": {"anions_around": 6.607, "median_bond_angstrom": 2.482}}, "largest_force_left_ev_angstrom": 0.05, "structure_from_learned_potential": {"lattice_angstrom": [[11.711, 0.0, 0.0], [0.0, 11.711, 0.0], [0.0, 0.0, 11.711]], "sites_fractional": [["Ga", 0.0229, 0.9914, 0.072], ["O", 0.4889, 0.7418, 0.3563], ["O", 0.4461, 0.9558, 0.0245], ["La", 0.1702, 0.7873, 0.6443], ["Ga", 0.6935, 0.4269, 0.2224], ["La", 0.6839, 0.0756, 0.4039], ["La", 0.8282, 0.6827, 0.0874], ["La", 0.4196, 0.9811, 0.646], ["O", 0.0829, 0.5885, 0.1968], ["O", 0.8942, 0.0065, 0.3516], ["O", 0.2411, 0.6436, 0.7677], ["La", 0.6235, 0.8125, 0.889], ["O", 0.2457, 0.1368, 0.3347], ["La", 0.7675, 0.1335, 0.0765], ["O", 0.8548, 0.7581, 0.2834], ["La", 0.4294, 0.2948, 0.7528], ["La", 0.1652, 0.1836, 0.134], ["O", 0.6243, 0.7341, 0.0875], ["Ga", 0.2388, 0.636, 0.2017], ["La", 0.1958, 0.4709, 0.6754], ["O", 0.8151, 0.7544, 0.907], ["O", 0.8488, 0.5002, 0.9752], ["La", 0.6991, 0.6687, 0.4008], ["O", 0.2211, 0.7309, 0.3326], ["La", 0.019, 0.6597, 0.3723], ["Ga", 0.1415, 0.6167, 0.8921], ["O", 0.0697, 0.3092, 0.6414], ["O", 0.3067, 0.9042, 0.4865], ["La", 0.7182, 0.1275, 0.7506], ["Ga", 0.5257, 0.0755, 0.9604], ["Ga", 0.9455, 0.4609, 0.5496], ["O", 0.5034, 0.1468, 0.3542], ["La", 0.472, 0.6144, 0.7188], ["O", 0.9356, 0.1525, 0.7348], ["Ga", 0.9407, 0.2132, 0.5782], ["Ga", 0.2272, 0.3795, 0.9644], ["O", 0.8568, 0.4247, 0.6812], ["La", 0.9623, 0.328, 0.8439], ["O", 0.6271, 0.3118, 0.7129], ["O", 0.0527, 0.8254, 0.472], ["La", 0.1455, 0.1128, 0.7212], ["O", 0.6738, 0.0142, 0.9295], ["O", 0.7907, 0.1586, 0.552], ["O", 0.3311, 0.1591, 0.5837], ["O", 0.467, 0.4551, 0.869], ["La", 0.956, 0.4116, 0.1518], ["La", 0.1369, 0.2939, 0.4309], ["O", 0.5861, 0.4454, 0.105], ["O", 0.0586, 0.952, 0.6851], ["O", 0.9151, 0.3317, 0.4664], ["O", 0.0802, 0.3353, 0.0097], ["O", 0.3346, 0.6632, 0.5463], ["La", 0.4623, 0.3031, 0.1976], ["O", 0.238, 0.5343, 0.9878], ["O", 0.5948, 0.5608, 0.5409], ["La", 0.1511, 0.9641, 0.363], ["Ga", 0.3478, 0.7638, 0.4258], ["O", 0.8488, 0.5761, 0.4951], ["O", 0.0552, 0.115, 0.5117], ["O", 0.6009, 0.4118, 0.3502], ["O", 0.3292, 0.7408, 0.1154], ["O", 0.6855, 0.9645, 0.228], ["O", 0.1004, 0.0061, 0.9323], ["O", 0.0932, 0.7564, 0.9375], ["O", 0.4422, 0.7269, 0.8959], ["O", 0.7807, 0.9232, 0.7153], ["La", 0.5115, 0.8557, 0.1867], ["O", 0.7977, 0.5427, 0.2377], ["Ga", 0.3705, 0.1801, 0.4297], ["Ga", 0.8369, 0.9095, 0.2461], ["O", 0.2737, 0.9268, 0.7601], ["La", 0.6657, 0.4186, 0.913], ["O", 0.9788, 0.7447, 0.7036], ["La", 0.8569, 0.6112, 0.7702], ["O", 0.4878, 0.1057, 0.8092], ["O", 0.9676, 0.1379, 0.0926], ["O", 0.0889, 0.5122, 0.5057], ["La", 0.2746, 0.8594, 0.954], ["O", 0.3173, 0.298, 0.0652], ["O", 0.0814, 0.3092, 0.2538], ["La", 0.6982, 0.3923, 0.5483], ["O", 0.5601, 0.1902, 0.0616], ["O", 0.0459, 0.5152, 0.8165], ["O", 0.8943, 0.9031, 0.0938], ["O", 0.2311, 0.3146, 0.8191], ["La", 0.9527, 0.8853, 0.8442], ["O", 0.6021, 0.0277, 0.5798], ["O", 0.3443, 0.3333, 0.3927], ["Ga", 0.6649, 0.8836, 0.6154], ["O", 0.3858, 0.4393, 0.6241], ["O", 0.3543, 0.5271, 0.2266], ["La", 0.9161, 0.9445, 0.5474], ["O", 0.7792, 0.3002, 0.1877], ["O", 0.7313, 0.8519, 0.4789], ["O", 0.1451, 0.9733, 0.1678], ["La", 0.4231, 0.5108, 0.4269], ["O", 0.6567, 0.5984, 0.8111], ["O", 0.548, 0.8138, 0.6887], ["La", 0.4386, 0.5822, 0.0352], ["O", 0.7832, 0.2499, 0.9078]]}, "structure_after_r2scan": {"lattice_angstrom": [[11.721, 0.158, 0.055], [0.158, 12.012, 0.171], [0.055, 0.171, 11.564]], "sites_fractional": [["Ga", 0.0323, 0.99, 0.0655], ["O", 0.4964, 0.7632, 0.347], ["O", 0.4619, 0.9412, 0.0187], ["La", 0.1716, 0.7925, 0.6553], ["Ga", 0.6832, 0.4223, 0.2284], ["La", 0.6737, 0.0947, 0.4064], ["La", 0.8274, 0.6827, 0.0935], ["La", 0.4189, 0.9815, 0.6424], ["O", 0.0702, 0.5938, 0.2086], ["O", 0.9567, 0.9834, 0.3328], ["O", 0.2522, 0.6323, 0.759], ["La", 0.6184, 0.8113, 0.8908], ["O", 0.2344, 0.1278, 0.3346], ["La", 0.7722, 0.1429, 0.0775], ["O", 0.8544, 0.7591, 0.2866], ["La", 0.4291, 0.2943, 0.7605], ["La", 0.155, 0.1853, 0.143], ["O", 0.6396, 0.7565, 0.0967], ["Ga", 0.2246, 0.6367, 0.2062], ["La", 0.197, 0.4707, 0.6714], ["O", 0.8121, 0.751, 0.9074], ["O", 0.8471, 0.5026, 0.9834], ["La", 0.6994, 0.6806, 0.4079], ["O", 0.2242, 0.7402, 0.3274], ["La", 0.0178, 0.6649, 0.3903], ["Ga", 0.1479, 0.6174, 0.8844], ["O", 0.0529, 0.3268, 0.6417], ["O", 0.3115, 0.8918, 0.4928], ["La", 0.7185, 0.1318, 0.7528], ["Ga", 0.5336, 0.0675, 0.9617], ["Ga", 0.9481, 0.4563, 0.5613], ["O", 0.4884, 0.1198, 0.3498], ["La", 0.4731, 0.6133, 0.715], ["O", 0.9299, 0.1623, 0.7414], ["Ga", 0.9322, 0.2197, 0.5847], ["Ga", 0.2179, 0.3753, 0.9651], ["O", 0.8476, 0.4295, 0.6936], ["La", 0.9594, 0.3339, 0.8453], ["O", 0.6227, 0.3092, 0.7088], ["O", 0.0641, 0.8241, 0.481], ["La", 0.1409, 0.1056, 0.7281], ["O", 0.6853, 0.0164, 0.9342], ["O", 0.7901, 0.1593, 0.5482], ["O", 0.3214, 0.1525, 0.5831], ["O", 0.4684, 0.4549, 0.8675], ["La", 0.951, 0.4241, 0.1586], ["La", 0.1322, 0.2904, 0.4359], ["O", 0.5744, 0.4394, 0.1097], ["O", 0.0552, 0.9535, 0.6851], ["O", 0.8995, 0.3407, 0.474], ["O", 0.0717, 0.3382, 0.017], ["O", 0.3424, 0.649, 0.533], ["La", 0.4586, 0.29, 0.1955], ["O", 0.2309, 0.5244, 0.985], ["O", 0.5928, 0.5575, 0.5227], ["La", 0.1619, 0.9442, 0.3475], ["Ga", 0.3553, 0.7591, 0.4218], ["O", 0.856, 0.5844, 0.5112], ["O", 0.0485, 0.1274, 0.524], ["O", 0.5966, 0.369, 0.3545], ["O", 0.2933, 0.723, 0.0926], ["O", 0.7189, 0.9868, 0.2348], ["O", 0.0945, 0.0074, 0.918], ["O", 0.1074, 0.7616, 0.9079], ["O", 0.4481, 0.7194, 0.8946], ["O", 0.7851, 0.9333, 0.7121], ["La", 0.5448, 0.8872, 0.1955], ["O", 0.7671, 0.5469, 0.2512], ["Ga", 0.3585, 0.1673, 0.4262], ["Ga", 0.8601, 0.9087, 0.2441], ["O", 0.2752, 0.9326, 0.7615], ["La", 0.6679, 0.4271, 0.9114], ["O", 0.9738, 0.7515, 0.6979], ["La", 0.8577, 0.6175, 0.7631], ["O", 0.4904, 0.1062, 0.8132], ["O", 0.9699, 0.1285, 0.0916], ["O", 0.0889, 0.5045, 0.4989], ["La", 0.2706, 0.8693, 0.964], ["O", 0.31, 0.2917, 0.0657], ["O", 0.0666, 0.3068, 0.2609], ["La", 0.7006, 0.3936, 0.5469], ["O", 0.5552, 0.1659, 0.0782], ["O", 0.047, 0.5228, 0.8127], ["O", 0.9151, 0.8922, 0.0893], ["O", 0.2248, 0.3145, 0.819], ["La", 0.945, 0.8837, 0.8451], ["O", 0.601, 0.0372, 0.5825], ["O", 0.3398, 0.318, 0.3848], ["Ga", 0.6708, 0.8959, 0.6137], ["O", 0.3861, 0.4296, 0.6208], ["O", 0.344, 0.5336, 0.2359], ["La", 0.9249, 0.9532, 0.5393], ["O", 0.7816, 0.3089, 0.1826], ["O", 0.7359, 0.8695, 0.4731], ["O", 0.1694, 0.9725, 0.143], ["La", 0.4217, 0.4929, 0.4244], ["O", 0.6567, 0.5988, 0.8048], ["O", 0.5561, 0.8172, 0.6817], ["La", 0.4223, 0.579, 0.0351], ["O", 0.7778, 0.2568, 0.9091]]}, "run_times": ["r²SCAN and HSE06 on the channel's crystal in our DFT code (8 atoms): 46 s on 16 vCPUs (Intel Xeon).", "melt, quench and vibrations of the glass with PET-MAD, 6 runs (100 atoms): 1,603 to 2,159 s each on 4 vCPUs (AMD EPYC).", "r²SCAN relaxation of the glass in our DFT code, 6 runs (100 atoms): 119 to 457 s each on 16 vCPUs (AMD EPYC, Intel Xeon).", "levels of the glass in our DFT code, once with HSE06 and twice with dielectric-dependent PBE0, 6 runs (100 atoms): 349 to 1,596 s each on 16 vCPUs (AMD EPYC, Intel Xeon).", "melt and quench of the insulator on the channel with PET-MAD, 10 runs (225 atoms): 536 to 1,262 s each on 16 vCPUs (AMD EPYC, Intel Xeon).", "r²SCAN relaxation of the stack in our DFT code, 10 runs (225 atoms): 290 to 1,063 s each on 16 vCPUs (AMD EPYC, Intel Xeon)."]}